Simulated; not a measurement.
{"formula": "CrCo2Rh9", "space_group": "P4/mmm", "property": "Bader charges", "method": {"name": "r²SCAN, with Bader's analysis of the density", "program": "our DFT code", "known_error": "In our tests on over 100 crystals, our DFT code's and VASP's mean charges of an element differed by 0.01 e in the median, and by about 0.3 e at most, in perchlorates, where our DFT code's match a calculation with all the electrons."}, "notes": ["Sites are numbered by element in the order of the structure's list, and are given only where an element's atoms differ by 0.05 e or more.", "A Bader charge is not an oxidation state: in a salt it's usually smaller, and in an alloy it also counts how the atoms share the space.", "Our own script averages the atoms' charges, and gives any maximum of the density on a bond between two like atoms of a non-metal or metalloid to those atoms.", "Electrons between the atoms, as in an electride, count as an atom's unless the density has a maximum there.", "The remaining notes are on the crystal's structure and ground state.", "r²SCAN puts the magnetic metals Cr, Fe and Co too low in energy beside many of their compounds, so one that has been made can seem unstable, most of all where that element is among its competing phases.", "r²SCAN can give a metal moments that are too large, or that the real one lacks, and can choose the wrong order."], "values": {"mean_charges_e": {"Cr": 1.03, "Co": 0.5, "Rh": -0.23}, "charges_of_unlike_sites_e": {"Rh1": -0.34, "Rh2": -0.17, "Rh3": -0.18, "Rh4": -0.25}, "mean_basin_volumes_Å3": {"Cr": 9.6, "Co": 10.1, "Rh": 14.5}}, "structure": {"cell": {"a": 3.775, "c": 11.246}, "sites": [["Cr", "1a", 0, 0, 0], ["Co", "2g", 0, 0, 0.335], ["Rh", "1c", 0.5, 0.5, 0], ["Rh", "2e", 0, 0.5, 0.5], ["Rh", "2h", 0.5, 0.5, 0.3337], ["Rh", "4i", 0, 0.5, 0.1692]], "relaxed_in": "r²SCAN", "starting_structure": "a calculated one from the Alexandria database"}, "ground_state": {"method": "r²SCAN", "program": "our DFT code", "energy_above_hull_meV_per_atom": 20, "magnetic_order": "ferrimagnetic"}, "run_times": {"this_property": ["Our DFT code, r²SCAN single point with Bader charges (12 atoms, 588 k-points, spin-polarised): 55 s on 16 vCPUs (Intel Xeon)."]}}